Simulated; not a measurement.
{"formula": "C6H4BrNO", "space_group": "P2_1/c", "property": "band gap", "method": {"name": "HSE06, without phonons or spin–orbit coupling, but for the values that name the coupling", "program": "dft", "known_error": "In our tests on crystals of molecules or rare-gas atoms, HSE06's gap was 2 to 4.6 eV narrower than our G₀W₀'s and 3.8 narrower than one measured band gap, though 0.3 above one edge of absorption."}, "notes": ["Coordinates of k are in the reciprocal axes of the conventional cell."], "structure": {"cell": {"a": 15.007, "b": 6.179, "c": 6.556, "beta": 97.51}, "sites": [["C", "4e", 0.078, 0.1444, 0.1495], ["C", "4e", 0.1615, 0.2278, 0.65], ["C", "4e", 0.1611, 0.0031, 0.6404], ["C", "4e", 0.2431, 0.6033, 0.1462], ["C", "4e", 0.3132, 0.2417, 0.6679], ["C", "4e", 0.3217, 0.0174, 0.6606], ["H", "4e", 0.0884, 0.5321, 0.6647], ["H", "4e", 0.0978, 0.5825, 0.1302], ["H", "4e", 0.246, 0.7212, 0.641], ["H", "4e", 0.3868, 0.5591, 0.1653], ["O", "4e", 0.0037, 0.2247, 0.1347], ["N", "4e", 0.2373, 0.1535, 0.1635], ["Br", "4e", 0.4191, 0.0821, 0.1878]], "relaxed_in": "r²SCAN+rVV10", "starting_structure": "a measured one from the Crystallography Open Database"}, "values": {"band_gap_eV": 4.08, "gap_type": "direct", "valence_top_at": "zone-boundary point k = (0.5, 0, 0)", "conduction_bottom_at": "zone-boundary point k = (0.5, 0, 0)", "least_direct_gap_eV": 4.08, "band_gap_with_spin_orbit_eV": 4.08}, "ground_state": {"method": "r²SCAN+rVV10", "program": "dft", "energy_above_hull_meV_per_atom": 367, "band_gap_eV": 2.9, "magnetic_order": "none"}, "notes_on_the_results": {"notes": ["Spin–orbit coupling doesn't change the gap in r²SCAN on this structure, and so is taken not to change HSE06's.", "The remaining notes are on the crystal's structure and ground state.", "Its volume ends 7% smaller than in the measured structure from which it began. The calculation leaves out thermal and zero-point expansion."]}, "run_times": {"this_property": ["HSE06 single point with band energies (52 atoms, 18 k-points, bands at 8 k-points): 46 s on 32 vCPUs (Intel Xeon).", "r²SCAN single point, 2 runs (52 atoms): 9 s (18 k-points) and 13 s (60 k-points) on 16 vCPUs (Intel Xeon).", "r²SCAN single point with band energies, 2 runs (52 atoms, 18 k-points): 16 s (bands at 42 k-points) and 18 s (bands at 57 k-points) on 16 vCPUs (AMD EPYC).", "r²SCAN+SOC single point with band energies (52 atoms, 18 k-points, with a search for the band edges over many further k-points): 21 s on 16 vCPUs (AMD EPYC).", "Together these used 45 vCPU-minutes.", "Of these, the runs added for a study of the band edges with spin–orbit coupling (methods run: r²SCAN, r²SCAN+SOC) used 21 vCPU-minutes.", "A calculation may also rest on runs that weren't added for it."]}}